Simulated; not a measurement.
{"material": "amorphous SiO₂/largely crystalline HfO₂ with an oxide layer of 75% U and 25% Yb", "family": "dipole layers between amorphous silica and largely crystalline hafnia", "design": {"dopant": "U", "codopant": "Yb", "share": 25}, "added_cations_1e14_per_cm2": {"U": 5.44, "Yb": 1.81}, "method": "Learned potentials made this structure. NEP89 quenched the two films, and PET-MAD relaxed them, and then, with every mass set to 25 u, melted the middle of the stack at 5000 K, held it at 3200 K for 4.5 ps, cooled it to 1400 K in 9 ps and then to 100 K, and relaxed it. r²SCAN in VASP at 420 eV (PAW, Γ point, dipole correction) then relaxed it for up to 12 steps, towards 0.12 eV/Å. Atoms tagged 0 stayed where the potentials put them, and those tagged 2 moved as one body. A threshold shift is the vacuum step of a blank, which is the same stack with a layer of HfO₂, less this stack's. The learned potential is poor for open 4f shells, so it melted Lu in place of Yb, and only the DFT relaxation tells the two apart. There Yb is trivalent, with its 4f electrons held in the core, so their levels are left out of the gap. Our DFT code has no PAW file of Eu, Gd or Yb with 4f in the core, so VASP calculated these cells. The undoped ones are our DFT code's.", "check_against_measurements": "This method missed its check: for six elements, differences between mean shifts were 0.32 V off, where 0.25 was allowed and predicting no change gives 0.44. That supports a large change's direction, and not its size. The other quantities are unchecked. No measured shift was compared for U. No measured shift was compared for Yb.", "limits": "There is no silicon channel, gate metal or fixed charge, and the layer was put at the interface by hand. The potentials have no explicit long-range electrostatics. PET-MAD's energies favour large dipoles more than r²SCAN's do, so it probably exaggerates differences between layers. The slab's free faces can set its gap. The melt's height is fixed by an assumed volume for each oxide, which the added thickness mostly repeats.", "note": "This is one small glass. Its step scatters from glass to glass by 0.6 to 1.2 V, depending on the layer, so only the mean of many is a prediction. A state's shares are of its weight inside VASP's PAW spheres, and another division would give other shares.", "zero_of_the_shifts": "The blank only adds HfO₂ to HfO₂, which should shift nothing, yet its vacuum step lies 0.26 ± 0.05 V from that of the stack with no layer, for an unknown cause. So the zero of these shifts is unsure by about that much, and those from the blank were mostly more negative than the measured ones. This layer's mean shift is negative from the blank and positive from the stack with no layer, so the calculation doesn't show which way it moves a threshold.", "threshold_shift_of_all_cells_V": {"mean": -0.079, "standard_error": 0.065, "cells": 127, "mean_from_the_stack_with_no_layer": 0.186}, "r2SCAN": {"vacuum_step_hafnia_less_silica_eV": 0.082, "slab_gap_eV": 1.086, "highest_filled_state_shares": {"O": 0.9, "Si": 0.0, "Hf": 0.09, "U": 0.01, "Yb": 0.0}, "lowest_empty_state_shares": {"O": 0.04, "Si": 0.0, "Hf": 0.0, "U": 0.96, "Yb": 0.0}, "threshold_shift_V": -0.816, "largest_force_left_eV_per_angstrom": 1.338, "dopants": {"U": {"effective_coordination_number": 4.85, "oxygen_bond_angstrom": 2.043, "share_of_its_oxygens_on_Si": 0.2, "share_of_its_oxygens_on_Hf": 0.52}, "Yb": {"effective_coordination_number": 5.11, "oxygen_bond_angstrom": 2.178, "share_of_its_oxygens_on_Si": 0.42, "share_of_its_oxygens_on_Hf": 0.58}}, "Si_O_Si_bridges": 42, "oxygens_on_one_Si": 12, "O_O_bonds": 0}, "structure_from_the_learned_potentials": {"cell_angstrom": [10.5, 10.5, 30.0], "elements": "O O Si O O O O O O O Si O O O Si Si O O Si Si O O Si Si O O Si O Si Si O Si Si Si Si Si O Si Si O Si O Si O O O O O Si O O O O O O Si O O O O O O O Si O O Si O O O O O O Hf Hf Hf O O O Hf O O O O O Hf O O O Hf Hf Hf O O O Hf O O O O O Hf O O O O O O O Hf O O O O Hf O Hf O O Hf Hf O O O Hf O O O O O Hf O Hf Hf Hf Hf O Hf O O O Hf O Hf O U O U O O O O O U O O O O O O U U U O O Yb O Yb O O O O O", "tags": "10100010110100101111011010000011100011111111101011110000100000100001011122112221211122111112122221211212212122121111121221112222222111121112222111111111111111111111111111111", "positions_angstrom": [[8.756, 8.61, 10.11], [10.096, 2.97, 6.058], [0.057, 0.981, 10.94], [10.276, 7.886, 8.181], [8.275, 9.634, 7.538], [0.673, 5.413, 7.299], [8.034, 4.422, 10.406], [6.567, 9.819, 5.393], [1.149, 6.196, 9.699], [2.393, 3.932, 10.504], [7.968, 6.648, 6.407], [9.846, 0.951, 17.634], [10.433, 0.871, 7.602], [6.603, 4.826, 8.399], [2.438, 8.224, 17.476], [10.237, 1.318, 6.048], [7.907, 6.737, 14.838], [7.532, 0.683, 13.799], [6.075, 0.871, 14.511], [0.952, 6.85, 13.167], [8.426, 7.992, 5.551], [9.913, 0.438, 12.318], [5.348, 2.577, 9.931], [3.906, 7.888, 7.957], [3.465, 6.262, 10.892], [9.047, 0.356, 5.423], [1.273, 0.52, 8.433], [5.052, 3.951, 6.577], [8.095, 9.594, 5.925], [8.754, 8.41, 8.489], [5.444, 4.052, 10.57], [4.639, 7.34, 10.763], [2.597, 2.345, 10.511], [2.573, 0.771, 5.893], [4.541, 2.48, 7.028], [5.128, 10.182, 6.058], [2.381, 7.657, 13.457], [8.846, 10.309, 13.441], [9.028, 7.942, 11.623], [8.265, 6.586, 11.826], [6.583, 5.075, 10.017], [1.441, 4.226, 17.032], [2.071, 5.478, 10.825], [5.974, 0.468, 16.094], [4.922, 8.063, 12.179], [2.347, 10.496, 7.329], [2.756, 2.735, 13.959], [4.578, 6.407, 7.808], [8.496, 3.075, 9.61], [4.141, 1.891, 10.905], [6.049, 6.546, 10.422], [6.964, 2.24, 9.526], [7.896, 7.128, 7.976], [5.435, 1.147, 6.74], [3.135, 2.264, 6.232], [9.962, 4.317, 7.02], [5.214, 9.583, 18.8], [4.354, 2.448, 8.634], [2.32, 7.533, 7.718], [6.473, 6.124, 6.05], [8.878, 5.3, 6.297], [1.109, 0.936, 5.213], [4.237, 8.324, 9.502], [0.96, 6.769, 8.193], [9.624, 3.639, 8.467], [4.681, 8.892, 6.943], [5.628, 5.337, 7.2], [1.986, 1.817, 9.095], [3.78, 10.468, 5.134], [8.268, 8.98, 12.692], [1.328, 5.556, 12.252], [0.598, 10.387, 9.821], [5.74, 5.738, 22.855], [6.995, 2.236, 24.437], [7.748, 5.868, 16.511], [5.864, 2.147, 20.756], [8.463, 5.74, 23.042], [5.741, 2.237, 22.855], [5.703, 0.487, 24.812], [0.569, 6.17, 16.578], [5.701, 7.493, 24.811], [7.003, 3.825, 21.02], [7.574, 2.071, 19.083], [9.871, 3.983, 21.299], [0.448, 3.989, 24.803], [9.579, 7.488, 23.33], [0.064, 7.848, 12.196], [9.811, 7.453, 21.152], [3.475, 5.647, 15.169], [5.98, 9.031, 17.15], [8.432, 0.168, 19.51], [6.997, 9.235, 24.437], [7.831, 9.779, 17.622], [3.215, 2.239, 23.051], [5.743, 9.233, 22.853], [9.578, 3.988, 23.329], [0.449, 0.488, 24.804], [6.786, 7.261, 17.617], [8.465, 9.237, 23.043], [4.552, 0.535, 21.252], [10.01, 9.198, 19.147], [4.327, 7.491, 23.341], [1.922, 7.405, 20.842], [8.144, 7.486, 24.86], [2.89, 3.988, 24.863], [4.929, 7.45, 21.152], [5.702, 3.991, 24.812], [5.597, 8.141, 14.846], [8.142, 3.988, 24.855], [1.74, 9.237, 24.437], [7.008, 0.505, 20.934], [0.448, 7.488, 24.804], [5.673, 2.442, 14.445], [2.184, 2.335, 18.742], [5.659, 5.577, 20.75], [9.527, 4.689, 16.613], [8.509, 4.147, 19.75], [0.491, 5.732, 22.847], [9.962, 5.696, 19.25], [1.741, 5.736, 24.435], [6.996, 5.738, 24.436], [4.234, 3.325, 16.713], [1.769, 0.55, 20.816], [4.423, 5.319, 18.972], [9.578, 0.489, 23.331], [3.213, 9.241, 23.051], [2.889, 0.489, 24.866], [3.213, 5.74, 23.049], [0.488, 2.236, 22.849], [8.144, 0.487, 24.858], [4.329, 0.489, 23.342], [9.722, 0.81, 20.967], [8.755, 7.453, 19.32], [1.117, 9.204, 20.469], [5.65, 9.37, 20.718], [4.329, 3.991, 23.34], [1.874, 4.18, 20.404], [0.765, 2.22, 20.693], [4.503, 3.908, 21.203], [0.49, 9.234, 22.849], [8.461, 2.237, 23.043], [1.742, 2.238, 24.435], [2.887, 7.488, 24.864], [0.744, 5.864, 20.816], [1.178, 8.364, 16.416], [3.191, 3.9, 18.678], [1.424, 1.392, 16.185], [10.466, 2.737, 16.98], [10.468, 2.696, 14.66], [2.229, 9.127, 18.783], [4.958, 10.473, 13.758], [2.36, 10.254, 13.872], [2.201, 6.61, 17.782], [6.421, 2.673, 17.267], [9.464, 2.017, 10.365], [5.064, 2.528, 18.884], [9.411, 7.253, 17.258], [7.546, 8.832, 20.127], [9.827, 10.205, 14.711], [3.778, 8.637, 16.572], [1.307, 1.408, 14.14], [3.893, 8.753, 14.195], [4.513, 4.18, 14.719], [10.144, 2.98, 19.03], [5.419, 5.179, 13.257], [6.723, 6.888, 13.191], [0.424, 6.384, 14.598], [9.843, 9.442, 16.764], [1.442, 1.699, 11.549], [6.294, 4.609, 15.84], [7.258, 4.386, 18.111], [7.502, 6.043, 20.093], [8.033, 2.439, 16.363]]}, "structure_after_r2SCAN": {"cell_angstrom": [10.5, 10.5, 30.0], "elements": "O O Si O O O O O O O Si O O O Si Si O O Si Si O O Si Si O O Si O Si Si O Si Si Si Si Si O Si Si O Si O Si O O O O O Si O O O O O O Si O O O O O O O Si O O Si O O O O O O Hf Hf Hf O O O Hf O O O O O Hf O O O Hf Hf Hf O O O Hf O O O O O Hf O O O O O O O Hf O O O O Hf O Hf O O Hf Hf O O O Hf O O O O O Hf O Hf Hf Hf Hf O Hf O O O Hf O Hf O U O U O O O O O U O O O O O O U U U O O Yb O Yb O O O O O", "tags": "10100010110100101111011010000011100011111111101011110000100000100001011122112221211122111112122221211212212122121111121221112222222111121112222111111111111111111111111111111", "positions_angstrom": [[8.75, 8.712, 10.077], [10.096, 2.97, 6.058], [0.068, 0.96, 10.928], [10.276, 7.886, 8.181], [8.275, 9.634, 7.538], [0.673, 5.413, 7.299], [8.04, 4.404, 10.405], [6.567, 9.819, 5.393], [1.142, 6.19, 9.696], [2.352, 3.927, 10.565], [7.968, 6.648, 6.407], [9.728, 1.212, 17.542], [10.433, 0.871, 7.602], [6.603, 4.826, 8.399], [2.565, 8.339, 17.468], [10.237, 1.318, 6.048], [7.965, 6.649, 14.604], [7.423, 0.75, 13.575], [5.988, 0.921, 14.366], [0.99, 7.02, 13.12], [8.426, 7.992, 5.551], [9.886, 0.408, 12.268], [5.355, 2.565, 9.928], [3.906, 7.888, 7.957], [3.491, 6.229, 10.818], [9.047, 0.356, 5.423], [1.273, 0.52, 8.433], [5.052, 3.951, 6.577], [8.095, 9.594, 5.925], [8.754, 8.41, 8.489], [5.448, 4.048, 10.544], [4.634, 7.337, 10.732], [2.601, 2.345, 10.507], [2.573, 0.771, 5.893], [4.541, 2.48, 7.028], [5.128, 10.182, 6.058], [2.311, 8.012, 13.24], [8.763, 10.369, 13.362], [9.015, 8.011, 11.56], [8.26, 6.637, 11.65], [6.597, 5.07, 10.015], [1.386, 4.432, 16.91], [2.07, 5.494, 10.824], [6.104, 0.584, 15.969], [4.921, 8.009, 12.179], [2.347, 10.496, 7.329], [2.805, 2.995, 13.826], [4.578, 6.407, 7.808], [8.508, 3.06, 9.611], [4.148, 1.894, 10.902], [6.044, 6.543, 10.4], [6.972, 2.222, 9.531], [7.896, 7.128, 7.976], [5.435, 1.147, 6.74], [3.135, 2.264, 6.232], [9.962, 4.317, 7.02], [5.33, 9.908, 18.584], [4.354, 2.448, 8.634], [2.32, 7.533, 7.718], [6.473, 6.124, 6.05], [8.878, 5.3, 6.297], [1.109, 0.936, 5.213], [4.242, 8.345, 9.494], [0.96, 6.769, 8.193], [9.624, 3.639, 8.467], [4.681, 8.892, 6.943], [5.628, 5.337, 7.2], [1.98, 1.834, 9.086], [3.78, 10.468, 5.134], [8.218, 8.988, 12.654], [1.406, 5.686, 12.274], [0.624, 10.369, 9.81], [5.765, 6.078, 22.586], [7.02, 2.576, 24.167], [7.77, 6.043, 16.367], [5.811, 2.444, 20.467], [8.488, 6.08, 22.772], [5.766, 2.577, 22.585], [5.728, 0.827, 24.542], [0.556, 6.383, 16.588], [5.726, 7.833, 24.542], [7.042, 4.079, 20.61], [7.332, 2.009, 18.582], [9.937, 4.376, 21.039], [0.473, 4.329, 24.534], [9.604, 7.828, 23.06], [0.028, 7.914, 12.135], [9.842, 7.767, 20.892], [3.913, 6.468, 14.638], [6.097, 9.213, 16.992], [8.486, 0.444, 19.324], [7.022, 9.575, 24.167], [8.002, 9.709, 17.545], [3.24, 2.579, 22.781], [5.768, 9.573, 22.584], [9.603, 4.328, 23.059], [0.474, 0.828, 24.534], [6.785, 7.391, 17.471], [8.49, 9.577, 22.773], [4.576, 0.861, 20.967], [10.13, 9.483, 18.969], [4.352, 7.831, 23.072], [2.001, 7.771, 20.782], [8.17, 7.826, 24.59], [2.915, 4.328, 24.594], [5.012, 7.774, 20.874], [5.727, 4.331, 24.542], [5.867, 8.422, 14.825], [8.167, 4.328, 24.586], [1.765, 9.577, 24.167], [7.058, 0.879, 20.732], [0.473, 7.828, 24.534], [5.577, 2.495, 14.427], [2.234, 2.689, 18.685], [5.724, 5.915, 20.491], [9.539, 4.906, 16.405], [8.624, 4.642, 19.562], [0.516, 6.072, 22.578], [10.087, 6.118, 18.909], [1.766, 6.076, 24.166], [7.022, 6.078, 24.167], [3.924, 3.855, 16.321], [1.8, 0.885, 20.64], [4.549, 5.662, 18.732], [9.603, 0.829, 23.061], [3.238, 9.581, 22.781], [2.914, 0.829, 24.596], [3.239, 6.08, 22.78], [0.513, 2.576, 22.579], [8.169, 0.827, 24.589], [4.354, 0.829, 23.073], [9.765, 1.147, 20.714], [8.749, 7.863, 19.013], [1.163, 9.534, 20.36], [5.722, 9.7, 20.495], [4.354, 4.331, 23.07], [1.907, 4.583, 20.202], [0.814, 2.542, 20.466], [4.531, 4.243, 20.903], [0.515, 9.574, 22.579], [8.486, 2.578, 22.773], [1.767, 2.578, 24.166], [2.912, 7.828, 24.595], [0.802, 6.285, 20.595], [1.285, 8.454, 16.433], [3.186, 4.317, 18.537], [1.361, 1.533, 16.148], [10.387, 2.961, 16.792], [10.563, 2.798, 14.495], [2.371, 9.327, 18.699], [4.859, 10.46, 13.703], [2.387, 10.444, 14.162], [2.274, 6.711, 17.808], [6.461, 2.827, 17.0], [9.501, 2.022, 10.352], [5.012, 2.929, 18.513], [9.369, 7.509, 16.962], [7.618, 9.161, 20.012], [9.692, 10.303, 14.663], [3.901, 8.658, 16.514], [1.427, 1.506, 14.106], [4.005, 8.545, 14.186], [4.472, 4.382, 14.534], [10.062, 3.279, 18.827], [5.472, 5.087, 13.087], [6.759, 6.918, 13.044], [0.581, 6.561, 14.59], [10.027, 9.704, 16.67], [1.47, 1.649, 11.538], [6.236, 4.749, 15.695], [7.439, 4.494, 17.865], [7.582, 6.397, 19.853], [8.071, 2.643, 16.035]]}, "run_times": ["melt and quench of 2 cells with the learned potential PET-MAD, 64 runs (173 atoms): 2,969 to 5,810 s each on 4 vCPUs (AMD EPYC, Intel Xeon).", "r²SCAN relaxation in VASP, 127 runs (173 atoms): 1,730 to 6,597 s each on 16 vCPUs (AMD EPYC, Intel Xeon).", "HSE06 single point in VASP, 4 runs (173 atoms): 1,782 to 3,195 s each on 16 vCPUs (AMD EPYC, Intel Xeon).", "r²SCAN relaxation in VASP, with no result as it passed its time limit: 24,004 s on 16 vCPUs (Intel Xeon)."]}